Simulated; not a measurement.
{"material": "amorphous Hf₅₄Si₂₇Zr₁₉ oxide", "nominal_atomic_percent": {"Hf": 18.0, "O": 66.67, "Si": 9.0, "Zr": 6.33}, "how_its_cells_were_made": "The learned potential PET-MAD-S 1.6 cooled 6 melts of about 100 atoms (starting temperature 4300 to 4400 K) at 94 to 290 K/ps, with its pressure corrected to DFT's, to 45% of their starting temperature, and then to 300 K in a few ps. VASP, in r²SCAN+rVV10 without spin, then relaxed each glass's atoms and volume at 0 K. Springs kept the hot anions from pairing. So fast a quench leaves more disorder than a real glass has, and the composition may really crystallise or unmix.", "cell": "Number 2 of 6. One cell's values scatter about the glass's.", "atoms_in_the_cell": {"Hf": 18, "O": 68, "Si": 9, "Zr": 7}, "structure": {"method": "A learned potential's quench, last relaxed in r²SCAN+rVV10 by our DFT code.", "cubic_cell_side_angstrom": 10.968, "positions_angstrom": {"Hf": [[7.55, 5.93, 0.58], [2.54, 4.61, 4.27], [7.93, 6.78, 4.21], [4.53, 9.97, 7.93], [5.34, 7.27, 2.64], [9.81, 0.51, 6.65], [10.38, 9.02, 4.35], [2.45, 1.27, 5.41], [2.09, 7.39, 2.63], [1.81, 0.42, 8.87], [7.18, 1.85, 7.52], [2.17, 7.98, 9.75], [5.34, 4.86, 5.5], [2.11, 7.31, 6.51], [4.54, 1.73, 10.09], [9.81, 7.81, 7.52], [4.69, 5.5, 9.91], [10.69, 5.62, 5.12]], "O": [[9.01, 9.05, 8.88], [0.89, 9.83, 10.17], [1.51, 6.42, 4.31], [5.93, 2.58, 2.19], [1.38, 6.15, 10.02], [5.49, 1.06, 8.24], [1.09, 3.7, 0.07], [3.47, 2.13, 0.82], [3.65, 6.06, 2.74], [8.92, 6.09, 8.05], [0.26, 3.52, 8.48], [8.48, 9.08, 3.75], [7.86, 10.29, 10.63], [6.38, 5.59, 7.06], [3.82, 8.54, 3.38], [7.55, 0.34, 6.16], [3.65, 0.09, 4.35], [10.08, 9.79, 0.87], [8.76, 0.97, 8.44], [2.88, 0.16, 7.11], [10.5, 2.52, 1.97], [5.79, 8.76, 1.44], [5.69, 5.63, 1.12], [6.25, 5.66, 3.98], [2.69, 2.24, 8.93], [1.12, 5.4, 6.65], [0.04, 7.63, 5.84], [0.48, 3.95, 4.42], [2.85, 3.19, 5.95], [0.28, 1.45, 10.2], [5.84, 0.83, 0.25], [1.88, 8.4, 0.82], [3.29, 4.92, 0.32], [6.29, 8.15, 4.22], [0.03, 10.77, 8.1], [1.51, 0.08, 1.38], [10.19, 0.11, 4.47], [6.68, 3.14, 5.71], [9.45, 9.53, 6.28], [9.55, 3.46, 10.6], [0.8, 7.79, 8.14], [3.64, 5.93, 5.69], [7.71, 7.83, 10.73], [3.58, 5.02, 8.34], [1.5, 1.6, 3.62], [9.2, 2.46, 5.98], [5.0, 9.53, 5.9], [7.69, 3.64, 8.2], [8.68, 4.94, 5.15], [2.43, 3.72, 2.48], [7.61, 7.15, 2.19], [6.33, 9.16, 8.58], [2.36, 8.94, 5.36], [8.57, 4.59, 1.59], [7.1, 0.07, 2.44], [4.4, 3.83, 4.0], [0.6, 1.48, 6.1], [3.97, 7.3, 10.21], [5.22, 3.52, 10.35], [0.67, 9.01, 2.79], [3.28, 8.35, 7.9], [8.14, 1.9, 0.95], [8.07, 7.62, 6.06], [1.13, 5.94, 1.65], [3.51, 10.6, 9.59], [9.9, 6.9, 3.78], [8.58, 2.79, 3.61], [6.82, 5.65, 9.61]], "Si": [[8.16, 3.35, 5.05], [10.96, 3.07, 9.97], [6.7, 1.35, 1.51], [0.78, 9.65, 1.08], [1.7, 5.22, 0.34], [3.77, 9.51, 4.71], [7.52, 5.24, 8.16], [7.54, 9.03, 9.65], [9.14, 3.12, 1.21]], "Zr": [[2.1, 3.92, 7.74], [4.42, 3.83, 1.83], [9.86, 10.75, 9.93], [7.25, 9.41, 5.5], [7.64, 9.31, 1.62], [10.51, 2.07, 4.1], [1.62, 2.02, 1.59]]}}, "density": {"method": "The volume that VASP's r²SCAN+rVV10 gave after the learned potential's quench.", "known_error": "It was 4% from the measured density (root mean square) in 45 oxide glasses and dense films.", "g_per_cm3": 6.53}, "thermal_conductivity": {"method": "Calculated by the harmonic theory of Allen and Feldman, in r²SCAN+rVV10 without spin, by our plane-wave PAW DFT code. That relaxed the cell's atoms again at its volume, to 0.003 eV/Å, and found its force constants by perturbation theory, at 500 eV and Γ. They were interpolated to 4×4×4 wavevectors, with the long-ranged forces of the Born charges. A mode's diffusivity sums its couplings to the others by the heat flux, and we gave that sum's delta function a Gaussian's standard deviation of 1.2 meV, which is four spacings of the lower half of the modes. The modes have Bose–Einstein statistics, and the structure is frozen at every temperature. Anharmonicity, the long free paths of sound waves, any electrons' heat and a film's interfaces are left out.", "known_error": "It usually reads low, and it failed its check on films. For about 55 bulk oxide glasses at room temperature, it gave a median 0.8 of the measured value, and 0.65 to 1.1 for eight in ten. About a quarter of those were measured as diffusivities, which we multiplied by our own heat capacities. For 19 oxide and nitride films the median was 0.8 too, but that range was 0.5 to 1.6, and it predicted the changes between one laboratory's films no better than assuming none. In–Zn and In–Ga–Zn oxides read 0.45 to 0.75, and no oxide of Hf or Zr could be checked. Other temperatures are nearly unchecked, and the cold values can be much lower still, as Si₃N₄'s was at 100 K.", "at_300_k_w_per_m_k": 0.702, "along_x_y_and_z_at_300_k_w_per_m_k": [0.7, 0.697, 0.709], "by_temperature_w_per_m_k": {"100 K": 0.343, "150 K": 0.475, "200 K": 0.574, "250 K": 0.647, "300 K": 0.702, "400 K": 0.773, "500 K": 0.814, "600 K": 0.84}}, "dielectric_response": {"method": "Perturbation theory in r²SCAN+rVV10 by our DFT code, on a shifted 2×2×2 mesh, with the ions' part from the harmonic modes at Γ. One soft mode can dominate that part in a cell.", "known_error": "These weren't themselves checked against measurements. In 356 oxide cells both constants were a median 2% above those of a method in VASP, whose static constant erred by about 25% against measured oxides. That one was 1.6 to 1.8 times too high for five of nine films with much La or Zr, and only 0.4 to 0.6 of the four highest measured constants, those of Nb₂O₅, SrTa₂O₆, LaLuO₃ and a bismuth borate.", "electronic_dielectric_constant": 3.75, "static_dielectric_constant": 15.2, "mean_born_charges_e": {"Hf": 4.78, "O": -2.25, "Si": 3.68, "Zr": 4.89}}, "notes_on_the_results": {"remarks": ["1 of the 6 melts showed Bragg peaks at first, and ended amorphous only when cooled again, faster."]}, "run_times": ["r²SCAN+rVV10 relaxation, perturbation theory with a field and Allen–Feldman sums in our DFT code (102 atoms): 791 s on 16 vCPUs (AMD EPYC)."]}